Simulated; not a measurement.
{"formula": "Er2S3", "space_group": "P2_1/m", "property": "relaxed structure and ground state", "method": {"name": "r²SCAN+D4", "program": "our DFT code", "in_general": "The crystal is relaxed with density functional theory in our DFT code, a plane-wave PAW code, using r²SCAN+D4, with spin. That is r²SCAN, a meta-GGA functional, with the D4 correction for dispersion forces. DFT starts from a learned potential's guess (PET-MAD or PET-OMat) where that lies near the starting structure, and from the starting structure too where the guess goes far. A few collinear magnetic orders are tried wherever a moment survives, and the relaxation keeps the starting symmetry unless such an order lowers it. All this is at 0 K, for perfectly ordered crystals, without zero-point energy, spin–orbit coupling or a Hubbard U. D4 adds an attraction between pairs of atoms, whose strength goes by their elements, their numbers of neighbours and their estimated charges, and a term for triples. For many elements the pairs' strength can change abruptly with the number of neighbours, which put steps of up to 40 meV per atom in the energies of their measured crystals as we scaled the cells. Such steps turned up with Be, Na, Mg, K, Ca, Cr, Mn, Fe, Co, Ni, Rb, Sr, Tc, Ru, Pd, In, Sn, Cs, Ba, Eu, Re, Os, Tl and Pb, though seldom with some of them. Smaller ones, of up to about 7 meV per atom, also turned up with some of the other elements, most often Mo and W.", "caveats": ["Holding 4f in the core leaves false steps in formation energy. Beyond La's own error against measurement, our sesquioxides in plain r²SCAN are bound too weakly by 0.4 eV for each Pr, 0.25 for Nd and 0.1 for Sm, and too strongly by up to 0.1 for Tb to Er and 0.2 for Tm.", "The steps are smaller in alloys. The energy above competing phases mostly cancels these steps. A frozen 4f shell overstates the lanthanides' contraction. In our r²SCAN tests against measured cells, insulators' volumes were typically 2% too large with Pr or Nd and 1 to 2% too small with Dy to Tm, against 0.5% too large with Y, La or Lu.", "Our PAW files hold the 4f electrons of Er in the core, as those of a trivalent ion, so its 4f moments and levels are left out unless a method treats that shell by name."]}, "notes": ["Er is calculated as trivalent, with its 4f electrons held in the core, so their moment and levels are left out. Its PAW file is pslibrary's, regenerated by Quantum ESPRESSO 7.5's atomic code with an added f projector that was set by agreement with VASP.", "Holding 4f in the core leaves false steps in formation energy. Beyond La's own error against measurement, our sesquioxides in plain r²SCAN are bound too weakly by 0.4 eV for each Pr, 0.25 for Nd and 0.1 for Sm, and too strongly by up to 0.1 for Tb to Er and 0.2 for Tm. Gd's and Lu's, with 4f in the valence, are 0.15 and 0.2 too weak on that scale. The steps are smaller in alloys. The energy above competing phases mostly cancels these steps. A frozen 4f shell overstates the lanthanides' contraction. In our r²SCAN tests against measured cells, insulators' volumes were typically 2% too large with Pr or Nd and 1 to 2% too small with Dy to Tm, against 0.5% too large with Y, La or Lu."], "structure": {"cell": {"a": 10.051, "b": 3.962, "c": 17.427, "beta": 98.64}, "sites": [["Er", "2e", 0.0134, 0.25, 0.1009], ["Er", "2e", 0.3111, 0.25, 0.4795], ["Er", "2e", 0.3123, 0.25, 0.7793], ["Er", "2e", 0.3757, 0.25, 0.07], ["Er", "2e", 0.6697, 0.25, 0.7185], ["Er", "2e", 0.9512, 0.25, 0.3851], ["S", "2e", 0.133, 0.25, 0.9686], ["S", "2e", 0.1809, 0.25, 0.3181], ["S", "2e", 0.2317, 0.25, 0.6271], ["S", "2e", 0.4472, 0.25, 0.9247], ["S", "2e", 0.4932, 0.25, 0.2323], ["S", "2e", 0.5481, 0.25, 0.576], ["S", "2e", 0.7894, 0.25, 0.8685], ["S", "2e", 0.863, 0.25, 0.2178], ["S", "2e", 0.8847, 0.25, 0.5326]], "relaxed_in": "r²SCAN+D4", "starting_structure": "a measured one from the Crystallography Open Database", "before_relaxation": {"space_group": "P2_1/m", "cell": {"a": 10.072, "b": 3.976, "c": 17.389, "beta": 98.66}, "sites": [["Er", "2e", 0.0132, 0.25, 0.1014], ["Er", "2e", 0.311, 0.25, 0.4794], ["Er", "2e", 0.313, 0.25, 0.7796], ["Er", "2e", 0.3755, 0.25, 0.07], ["Er", "2e", 0.6705, 0.25, 0.7188], ["Er", "2e", 0.9508, 0.25, 0.3849], ["S", "2e", 0.1331, 0.25, 0.9685], ["S", "2e", 0.1795, 0.25, 0.3171], ["S", "2e", 0.2321, 0.25, 0.6269], ["S", "2e", 0.4474, 0.25, 0.9244], ["S", "2e", 0.4925, 0.25, 0.2323], ["S", "2e", 0.5481, 0.25, 0.5762], ["S", "2e", 0.7892, 0.25, 0.8688], ["S", "2e", 0.863, 0.25, 0.2176], ["S", "2e", 0.8847, 0.25, 0.5335]]}}, "values": {"volume_Å3_per_atom": 22.87, "density_g_per_cm3": 6.25, "band_gap_eV": 1.78, "least_direct_gap_eV": 1.78, "magnetic_order_without_4f_moments": "none"}, "measured": ["Measured at an unlisted temperature: a = 10.072 Å, b = 3.976 Å, c = 17.389 Å and β = 98.66° (Journal of Alloys and Compounds 323, 91, 2001; COD 1526828). The relaxed volume is 0.3% smaller. In the measured cell, the relaxed fractional coordinates put every atom within 0.03 Å of its measured place."], "notes_on_the_results": {"notes": ["Relaxed Er₂S₃: space group P2_1/m, 30 atoms in the primitive cell, 22.87 Å³ per atom, 6.25 g/cm³", "Neighbours: Er1 and Er3 have 6 S at 2.65 to 2.81 Å [ErS₆ octahedron, angles 77 to 108°]. Er2, Er4 and Er6 have 7 S at 2.66 to 2.92 Å. Er5 has 6 S at 2.60 to 2.79 Å [ErS₆ octahedron, angles 84 to 98°]. S1, S2 and S3 have 4 Er at 2.62 to 2.92 Å. S4 and S6 have 4 Er at 2.60 to 2.73 Å. S5 and S7 have 5 Er at 2.71 to 2.90 Å. S8 has 4 Er (2 at 2.66, 1 at 2.71 and 1 at 2.92 Å). S9 has 5 Er (1 at 2.75, 2 at 2.78 and 2 at 2.83 Å). The shortest Er–Er distance is 3.74 Å.", "Formation energy: −2.422 eV per atom, from hcp Er (space group P6_3/mmc; taken without spin, though weak 5d moments would lower it by about 20 meV per atom) and orthorhombic S₈ (space group Fddd).", "Magnetism: no moments survive from a start with parallel spins. Er's 4f moment is left out, since its 4f electrons are held in the core.", "Band gap (r²SCAN+D4): 1.78 eV, direct, at Γ."]}, "run_times": {"this_calculation": ["The learned potential PET-OMat, first guess at the structure, which DFT may not use (30 atoms): 8 s on 4 vCPUs (Intel Xeon).", "Our DFT code, r²SCAN+D4 single point, 2 runs (30 atoms): 12 s (60 k-points) and 25 s (16 k-points, spin-polarised) on 16 vCPUs (AMD EPYC).", "Our DFT code, r²SCAN+D4 relaxation (30 atoms, 16 k-points, 5 steps): 8 s on 16 vCPUs (AMD EPYC).", "Our DFT code, r²SCAN+D4 single point with band energies, 2 runs (30 atoms, 16 k-points): 10 s (bands at 5 k-points) and 20 s (bands at 52 k-points) on 16 vCPUs (AMD EPYC).", "Together these used 21 vCPU-minutes."]}}